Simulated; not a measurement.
{"formula": "LiTl3Mo2O8", "space_group": "P6_3mc", "property": "relaxed structure and formation energy", "method": {"name": "r²SCAN", "program": "our DFT code", "known_error": "On oxides and halides in our tests, it missed measured formation enthalpies by 0.07 eV per atom and volumes by 1% on average. Its competing phases and elements may have used any of our builds. Put on one zero, their energies agreed within 0.13 meV per atom in nine of ten, but about one magnetic run in fifty ended in another state."}, "notes": ["A learned potential took the relaxation's first steps, and DFT finished it. No distortion of lower symmetry was looked for, except any that an order of spins or orbitals brings, so the crystal may be unstable against one.", "The values with spin–orbit coupling rest on a further run, with no atom moved. All the others leave it out. In our tests on six compounds, our DFT code and VASP differed by 0.01 eV per atom on average in the coupling's effect on the formation energy.", "The hull is built from a list of measured and predicted phases of these elements, in the same method. Most of those were relaxed by a learned potential and then loosely by DFT, which in a few left the potential's cell as it was.", "In our tests the cohesive energies of 22 transition metals missed by 0.4 eV per atom on average, and a compound carries its elements' errors in proportion.", "Without spin–orbit coupling, which lowers free atoms of Tl, Pb, Bi and Po, the cohesive energy is too high.", "A label such as Tl1 counts that element's sites, in the structure's order.", "The formation energy is relative to bcc Li, hcp Tl, bcc Mo and O₂ molecules.", "Our list of phases has no other structure of this formula, so none was compared.", "In a wide-gap oxide of Ti, V, Nb, Ta, Mo or W, the gap in r²SCAN is typically 0 to 15% below the measured edge of absorption, by our tests.", "With spin–orbit coupling a gap in r²SCAN is usually too narrow, so it needn't be nearer the real one than the gap without."], "values": {"formation_energy_eV_per_atom": -1.843, "energy_above_hull_meV_per_atom": 0, "cohesive_energy_eV_per_atom": 4.83, "band_gap_eV": 3.97, "gap_is_direct": false, "least_direct_gap_eV": 4.08, "density_g_per_cm3": 6.33, "volume_Å3_per_atom": 17.61, "magnetic_order": "none", "formation_energy_with_spin_orbit_eV_per_atom": -1.803, "band_gap_with_spin_orbit_eV": 3.82, "least_direct_gap_with_spin_orbit_eV": 3.93, "dimensions_of_bonding": 3, "is_polar": true, "nearest_neighbours_Å": {"Mo–O": 1.74, "Li–O": 1.86, "Tl–O": 2.61}, "neighbours": {"Li": "4 O (1 at 1.86 and 3 at 1.92 Å) [LiO₄ tetrahedron]", "Tl1": "9 O (3 at 2.77 and 6 at 3.15 Å)", "Tl2": "3 O at 2.61 Å [distorted TlO₃ trigonal pyramid]", "Tl3": "10 O (1 at 3.03 and 9 at 3.06 Å)", "Mo1 and Mo2": "4 O at 1.74 to 1.78 Å [MoO₄ tetrahedron]", "O1": "1 Mo at 1.76 Å and 1 Tl at 3.03 Å (Mo–O–Tl 180°)", "O2": "1 Mo at 1.74 Å and 1 Li at 1.86 Å", "O3": "1 Mo at 1.78 Å and 4 Tl (1 at 2.61, 1 at 2.77 and 2 at 3.06 Å)", "O4": "1 Mo at 1.78 Å, 1 Li at 1.92 Å and 3 Tl (1 at 3.06 and 2 at 3.15 Å)"}, "shortest_distances_of_other_pairs_Å": {"Li–Tl": 3.14, "Li–Mo": 3.47, "Tl–Mo": 3.66, "Tl–Tl": 3.79}, "lowest_mixture_of_other_formulas": [{"formula": "Tl2MoO4", "space_group": "C2", "share_of_atoms": 0.75, "formation_energy_eV_per_atom": -1.676, "structure_is_from": "the Materials Project"}, {"formula": "Li2MoO4", "space_group": "R-3", "share_of_atoms": 0.25, "formation_energy_eV_per_atom": -2.323, "structure_is_from": "the Materials Project"}], "energy_above_that_mixture_meV_per_atom": -5}, "measured": ["Measured at 298 K: a = 6.004 Å and c = 15.819 Å (European Journal of Solid State and Inorganic Chemistry 34, 1097, 1997; COD 4030894). The relaxed volume is 0.1% smaller. In the measured cell, the relaxed fractional coordinates put every atom within 0.07 Å of its measured place.", "Measured: volume 17.64 Å³/atom (298 K, diffraction)."], "structure": {"cell": {"a": 6.007, "c": 15.779}, "sites": [["Li", "2b", "1/3", "2/3", 0], ["Tl", "2a", 0, 0, 0.1021], ["Tl", "2a", 0, 0, 0.3575], ["Tl", "2b", "1/3", "2/3", 0.199], ["Mo", "2b", "1/3", "2/3", 0.5023], ["Mo", "2b", "1/3", "2/3", 0.7724], ["O", "2b", "1/3", "2/3", 0.391], ["O", "2b", "1/3", "2/3", 0.8824], ["O", "6c", 0.1711, 0.8289, 0.7366], ["O", "6c", 0.4932, 0.5068, 0.5421]], "relaxed_in": "r²SCAN", "before_relaxation": {"source": "a measured one from the Crystallography Open Database", "space_group": "P6_3mc", "cell": {"a": 6.004, "c": 15.819}, "sites": [["Li", "2b", "1/3", "2/3", 0], ["Tl", "2a", 0, 0, 0.105], ["Tl", "2a", 0, 0, 0.3643], ["Tl", "2b", "1/3", "2/3", 0.2045], ["Mo", "2b", "1/3", "2/3", 0.5038], ["Mo", "2b", "1/3", "2/3", 0.7751], ["O", "2b", "1/3", "2/3", 0.395], ["O", "2b", "1/3", "2/3", 0.8858], ["O", "6c", 0.1726, 0.8274, 0.7401], ["O", "6c", 0.493, 0.507, 0.5425]]}}, "notes_on_the_results": {"notes": ["Through its 4 O, Li shares a face with 1 Tl, edges with 3 Tl, and corners with 4 Mo. Through its 9 O, Tl1 shares faces with 4 Tl, edges with 3 Li and 3 Mo, and corners with 6 Tl and 3 Mo. Through its 3 O, Tl2 shares a face with 1 Tl, edges with 3 Tl, and corners with 3 Mo. Through its 10 O, Tl3 shares faces with 1 Li and 3 Tl, edges with 3 Tl and 3 Mo, and corners with 6 Tl and 4 Mo. Through its 4 O, Mo1 shares edges with 3 Tl, and corners with 3 Li and 4 Tl. Through its 4 O, Mo2 shares edges with 3 Tl, and corners with 1 Li and 6 Tl.", "The relaxed crystal is itself among the listed phases, one from the Materials Project, and the Materials Project or the COD lists a sample in its space group.", "No moments survive from a start with parallel spins.", "The band gap is indirect, from M to a point near k = (0.24, 0, 0). The least direct gap lies at a point near k = (0.5, 0, 0.17). Here k is in the reciprocal axes of the conventional cell."]}, "run_times": {"relaxation_and_ground_state": ["Our DFT code, r²SCAN single point, 2 runs (28 atoms, 32 k-points): 16 s and 19 s (spin-polarised) on 4 vCPUs.", "Our DFT code, r²SCAN relaxation (28 atoms, 32 k-points, 6 steps): 35 s on 4 vCPUs (AMD EPYC).", "Our DFT code, r²SCAN relaxation (28 atoms, 108 k-points, 2 steps): 15 s on 16 vCPUs (Intel Xeon).", "Our DFT code, r²SCAN single point with band energies, 2 runs (28 atoms, 32 k-points): 33 s (bands at 26 k-points) and 41 s (bands at 41 k-points) on 4 vCPUs (AMD EPYC 9R45).", "Our DFT code, r²SCAN+SOC single point with band energies, 2 runs (28 atoms, 32 k-points): 4 s (with a search for the band edges over many further k-points) and 4 s (bands at 11 k-points) on one H100 GPU.", "Together these used 14 vCPU-minutes and 8 s of an H100."]}}